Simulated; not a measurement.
{"formula": "Cs2RbCeCl6", "space_group": "Fm-3m", "property": "relaxed structure and formation energy", "method": {"name": "r²SCAN+U (U = 1 eV on Ce)", "program": "dft", "known_error": "On oxides and halides of Ce and uranium in our tests, it missed measured formation enthalpies by 0.04 eV per atom on average."}, "notes": ["A learned potential took the relaxation's first steps, and DFT finished it. No distortion of lower symmetry was looked for, except any that an order of spins or orbitals brings, so the crystal may be unstable against one.", "The hull is built from a list of measured and predicted phases of these elements, in the same method. Most of those were relaxed by a learned potential and then loosely by DFT, which in a few left the potential's cell as it was.", "The energies of the metals with a U, and of O₂, F₂ and Cl₂, each have a shift that is fitted to measured formation enthalpies.", "The formation energy is relative to bcc Cs, bcc Rb, Ce's fitted energy and Cl₂'s fitted energy.", "Our list of phases has no other structure of this formula, so none was compared.", "The relaxed crystal is itself among the listed phases, one from the Materials Project.", "The electrons with a U may settle in several states, and this is the lowest that a search found in this cell. The moment on Ce is the spin alone, without the orbital moment, which opposes the spin and is usually larger.", "In our tests on UO₂, CeO₂ and CeF₃, the gap in r²SCAN+U was about 1 to 3 eV too narrow (against the measured gaps in Chen and Kaltsoyannis, J. Phys. Chem. C 126, 11426, 2022; Lukens et al., Chemical Science, 2023; and Itoh et al., Journal of Luminescence, 2009).", "r²SCAN+U can choose the wrong magnetic order, or give one to a crystal that really has none."], "caution": "Some of these results are doubtful; see the notes after them.", "structure": {"cell": {"a": 11.674}, "sites": [["Cs", "8c", 0.25, 0.25, 0.25], ["Rb", "4a", 0, 0, 0], ["Ce", "4b", 0.5, 0.5, 0.5], ["Cl", "24e", 0.265, 0, 0]], "relaxed_in": "r²SCAN+U (U = 1 eV on Ce)", "before_relaxation": {"source": "a calculated one from the Materials Project", "space_group": "Fm-3m", "cell": {"a": 11.792}, "sites": [["Cs", "8c", 0.25, 0.25, 0.25], ["Rb", "4a", 0, 0, 0], ["Ce", "4b", 0.5, 0.5, 0.5], ["Cl", "24e", 0.2668, 0, 0]]}}, "values": {"formation_energy_eV_per_atom": -2.437, "energy_above_hull_meV_per_atom": 45, "band_gap_eV": 2.17, "gap_is_direct": true, "least_direct_gap_eV": 2.17, "density_g_per_cm3": 2.94, "volume_Å3_per_atom": 39.78, "magnetic_order": "ferromagnetic", "kind_of_order_is_decided_in_this_method": false, "net_moment_μB_per_formula_unit": 1.0, "dimensions_of_bonding": 3, "is_polar": false, "nearest_neighbours_Å": {"Ce–Cl": 2.74, "Rb–Cl": 3.09, "Cs–Cl": 4.13}, "neighbours": {"Cs": "12 Cl at 4.13 Å [CsCl₁₂ cuboctahedron]", "Rb": "6 Cl at 3.09 Å [RbCl₆ octahedron]", "Ce": "6 Cl at 2.74 Å [CeCl₆ octahedron]", "Cl": "1 Ce at 2.74 Å, 1 Rb at 3.09 Å and 4 Cs at 4.13 Å"}, "lowest_mixture_of_other_formulas": [{"formula": "Cs3CeCl6", "space_group": "C2/c", "share_of_atoms": 0.667, "formation_energy_eV_per_atom": -2.489, "structure_is_by_analogy": true}, {"formula": "Rb2CeCl5", "space_group": "Pnma", "share_of_atoms": 0.267, "formation_energy_eV_per_atom": -2.529, "structure_is_from": "the Materials Project"}, {"formula": "RbCl", "space_group": "Fm-3m", "share_of_atoms": 0.067, "formation_energy_eV_per_atom": -2.213, "structure_is_from": "the Materials Project"}], "energy_above_that_mixture_meV_per_atom": 45}, "notes_on_the_results": {"notes": ["The magnetic order is undecided, since the lowest states are too close to rank with confidence. The spins lie 8.3 Å or more apart and hardly couple, so they would be paramagnetic at all but the lowest temperatures.", "Occupations of the f shells' natural orbitals, out of 1 for each spin, with U = 1 eV on Ce: Ce, majority 1.00, 0.03 × 3, 0.01 × 3 and minority 0.02 × 3, 0.01 × 3, 0.00.", "The band gap is direct, at L. Both edges of the gap belong to the majority spin. The valence bands are as high at W, to within 0.01 eV."]}, "run_times": {"relaxation_and_ground_state": ["r²SCAN+U single point, 8 runs: from 9 s (10 atoms, 16 k-points, light settings) to 44 s (20 atoms, 16 k-points, spin-polarised, light settings) on 4 vCPUs (Intel Xeon), summing to 3.5 min.", "r²SCAN+U search for the lowest filling of the orbitals, 2 runs (10 atoms, 2×2×2 k-mesh, spin-polarised, light settings): 12 to 13 s each on 4 vCPUs (Intel Xeon).", "r²SCAN+U relaxation (10 atoms, 3×3×3 k-mesh, spin-polarised, 4 steps): 90 s on 4 vCPUs (Intel Xeon).", "r²SCAN+U relaxation, 3 runs (spin-polarised, 2 steps): from 25 s (10 atoms, 128 k-points) to 81 s (20 atoms, 64 k-points) on 16 vCPUs (Intel Xeon), summing to 2.3 min.", "r²SCAN+U single point with band energies, 2 runs (10 atoms, 128 k-points, spin-polarised): 15 s (bands at 21 k-points) and 18 s (bands at 22 k-points) on 16 vCPUs (Intel Xeon).", "Together these used 68 vCPU-minutes."]}}